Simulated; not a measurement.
{"formula": "Sr3Ta6Si4O26", "space_group": "P-62m", "property": "point defect", "of": {"defect": "Fe on Ta's site"}, "method": {"name": "r²SCAN supercell at one k-point, searched from several starting structures in PBEsol, relaxed in VASP, given its energies by single points in our DFT code, corrected for its size, and set against HSE06's band edges", "program": "VASP 6.6.1 for the supercells' structures, with our DFT code for their energies, our DFT code for the band edges and the permittivity, and pydefect 0.10.1 for the correction", "known_error": "Twenty-nine levels of Ti to Cu, nearly all in tetrahedral semiconductors, were 0.2 eV from measured ones on average, but both in gaps of over 3.5 eV were 0.8 too high; formation energies were 0.5 eV off for Schottky and Frenkel pairs, nearly all in halides, and a like calculation of neutral oxygen vacancies was 0.8 eV off. All those tests but the oxygen vacancies' had VASP's energies for the supercells, and not our DFT code's. The cells weren't relaxed again in our DFT code, which would usually change the energies only slightly. A capture's relaxation and emission peak are more sensitive to that."}, "notes": ["Charges from +3 to −3 were calculated, in a supercell of 117 atoms whose images lie 11.7 Å apart. There, at one mean-value k-point, away from Γ, VASP relaxed 36 defect structures with PBEsol, and then, with r²SCAN, the best at each charge that the defect held. A relaxation stops, often at its first step in the second functional, once it is predicted to gain under 4 meV more in the first or 8 meV in the second, and that gain is counted. One that runs out of steps may have up to 50 meV left. The size correction (after Kumagai and Oba) uses a static permittivity of 30 to 71 by axis.", "The remaining notes are on the crystal's structure and ground state.", "In a wide-gap oxide of Ti, V, Nb, Ta, Mo or W, the gap in r²SCAN is typically 0 to 15% below the measured edge of absorption, by our tests."], "caution": "Some of these results are doubtful; see the notes after them.", "values": {"host_band_gap_eV": 4.71, "stable_charges": [2, 0, -1, -2, -3], "further_charges_may_be_stable": true, "transition_levels": [{"charges": "+2/0", "above_valence_band_eV": 1.02, "below_conduction_band_eV": 3.68}, {"charges": "0/-1", "above_valence_band_eV": 1.83, "below_conduction_band_eV": 2.88}, {"charges": "-1/-2", "above_valence_band_eV": 2.09, "below_conduction_band_eV": 2.62}, {"charges": "-2/-3", "above_valence_band_eV": 4.28, "below_conduction_band_eV": 0.42}], "formation_energy_with_fermi_level_at_valence_band_top_eV": {"+3": 0.35, "+2": 0.2, "+1": 1.26, "0": 2.25, "-1": 4.08, "-2": 6.17, "-3": 10.45}, "formation_energy_with_fermi_level_in_mid_gap_eV": 1.46, "growth_for_these_energies": {"favours_the_defect": "most", "chemical_potentials_from_elements_at_0_K_eV": {"Fe": -2.57, "Ta": -8.44}, "in_equilibrium_with": ["O₂ gas at 1000 K and 1 bar", "solid SiO₂ from the Materials Project", "solid SrTa₂O₆ from the Materials Project", "solid Fe₂O₃ from the Materials Project", "solid SrSiO₃ from the Materials Project"]}, "unpaired_electrons": {"+2": 5, "0": 3, "-1": 4, "-2": 5, "-3": 4}, "capture_of_a_carrier": {"charge_before": -1, "captures": "electron", "zero_phonon_line_eV": 2.62, "relaxation_energy_eV": 1.32, "mean_phonon_energy_meV": 92, "huang_rhys_factor": 14.4, "classical_barrier_to_nonradiative_capture_eV": 0.32, "emission_peak_if_radiative_eV": 1.3, "emission_width_at_300_K_eV": 0.84}}, "structure": {"cell": {"a": 8.932, "c": 7.633}, "sites": [["Sr", "3f", 0.3993, 0, 0], ["Ta", "6i", 0.7616, 0, 0.255], ["Si", "4h", "1/3", "2/3", 0.2891], ["O", "2d", "1/3", "2/3", 0.5], ["O", "3f", 0.7848, 0, 0], ["O", "3g", 0.713, 0, 0.5], ["O", "6i", 0.187, 0, 0.2713], ["O", "12l", 0.1774, 0.6868, 0.2061]], "relaxed_in": "r²SCAN", "starting_structure": "a measured one from the Crystallography Open Database"}, "ground_state": {"method": "r²SCAN", "program": "our DFT code", "energy_above_hull_meV_per_atom": 5, "magnetic_order": "none"}, "notes_on_the_results": {"notes": ["Aligned by the mean electrostatic potential, HSE06's valence-band top lies 0.74 eV below r²SCAN's, and its conduction-band bottom 0.26 eV above r²SCAN's, whose gap is 3.70 eV with the supercell's settings. These values leave out spin–orbit coupling, which narrows the ground state's gap by 0.04 eV. Unless it is said below, a deep level stays put while those edges move, so its depth changes by that edge's shift.", "The formation energies and levels are from single points in our DFT code with r²SCAN, at the same k-point, on the structures that VASP relaxed: the perfect cell's and the defect's at charges of +3, +2, +1, 0, −1, −2 and −3. The elements' energies are our DFT code's too, as the chemical potentials are. The structures, the spins, the orbitals that decide which states count and the relaxation that follows a capture are VASP's. So are r²SCAN's own gap and band edges above, and the energy by which the perfect crystal traps a carrier, which therefore compares only roughly with the energies here.", "The level (+2/0) takes more than one electron at once, but there the charge +1 lies 0.03 eV higher, so near that a negative U isn't shown.", "At a charge of −3, with four unpaired electrons and 88% of the atoms' spin on one Fe, it has 6 O at 1.95 to 2.12 Å, where Ta had 6 O at 1.92 to 2.04 Å. At a charge of −2, with five unpaired electrons and 86% of the atoms' spin on one Fe, it has 6 O at 1.90 to 2.06 Å, where Ta had 6 O at 1.92 to 2.04 Å. At a charge of −1, with four unpaired electrons and 86% of the atoms' spin on one Fe, it has 6 O at 1.81 to 2.02 Å, where Ta had 6 O at 1.92 to 2.04 Å. At a charge of 0, with three unpaired electrons and 83% of the atoms' spin on one Fe, it has 6 O at 1.79 to 1.95 Å, where Ta had 6 O at 1.92 to 2.04 Å. At a charge of +2, with five unpaired electrons and 47% of the atoms' spin on one Fe, it has 6 O at 1.75 to 1.88 Å, where Ta had 6 O at 1.92 to 2.04 Å.", "At a charge of +3 it or the atoms near it can rearrange, but the best such structure that was found misses being stable by 0.15 eV where it comes nearest: it has 6 O at 1.63 to 2.04 Å, where Ta had 6 O at 1.92 to 2.04 Å, and lies 0.3 Å off the site, and 2 O atoms have moved 0.7 to 0.8 Å off their sites, and two O have formed a bond of 1.39 Å.", "These energies put the crystal 5 meV per atom above its competing phases of other formulas, which is within the functional's error, so it is taken as level with them, which narrows the chemical potentials' range or fixes them.", "At a charge of −1 the defect can capture an electron from the conduction-band bottom, which frees 2.62 eV. The atoms then move, by 3.1 amu^½ Å in mass-weighted distance, and give 1.32 eV to phonons, so the emission peaks at 1.30 eV. Of that relaxation, 0.43 eV is the correction for the cell's size, mostly for the ions' polarisation beyond it. The motion and its forces are only those within the cell. By the forces that set off that motion, the phonons' mean energy is 92 meV, and so the Huang–Rhys factor is 14. That makes the band 0.82 eV wide at half its height in the cold, and 0.84 eV at 300 K. The two states' parabolas cross 0.32 eV up, which is the classical barrier to capture without light. Any error in HSE06's gap passes into these energies. Stiff modes rule the phonons' mean energy, so the Huang–Rhys factor is a lower bound. This isn't the light of a transition within Fe's own d or f shells, which wasn't calculated. In our tests in GaN, this method's emission peaks were 0.15 to 0.9 eV too low.", "At a charge of 0 at least one starting structure didn't settle, or rearranged the whole cell, and is left out. Where Fe has a partly filled d or f shell, its levels are less sure, since r²SCAN misplaces such a shell. At a charge of +3 a state with four unpaired electrons lay lowest in PBEsol, but had some of its charge in a band. So the one that was kept, with no unpaired electrons, may be an excited state, and that charge more stable than it seems.", "O₂ is taken as no richer than at 1000 K and 1 bar, and all else is at 0 K. With the Fermi level less than 1.62 eV below the conduction-band bottom its energy is below zero, so it would form until it had pushed the Fermi level back.", "By this method, the last hole at a charge of +2 is bound hardly more deeply, if at all, than one that traps itself in the perfect crystal, which gains 1.05 eV with its self-interaction avoided. So it may belong or pass to the host, and that charge may not be stable. Only the nearest neighbours are listed, so longer bonds may be left out. In such a compound of Ta, HSE06's gap may be too wide as well as too narrow, and the levels' depths err with it. The edges' error also passes into the formation energies of charged states, and of those with a shallow or localised carrier."]}, "run_times": {"this_property": ["Our DFT code, HSE06 single point (39 atoms, 3×3×3 k-mesh): 2.5 min on 16 vCPUs (AMD EPYC).", "Our DFT code, r²SCAN single point with band energies (39 atoms, 4×4×4 k-mesh, bands at 4 k-points): 16 s on 16 vCPUs (AMD EPYC).", "Our DFT code, r²SCAN DFPT Γ-point phonons, permittivity and Born charges with their ground state (39 atoms, 3×3×3 k-mesh, further k-points of its own for the field's response): 2.7 min on 16 vCPUs (AMD EPYC).", "pydefect, finite-size charge corrections, 41 runs: 2 to 3 s each on 4 vCPUs (AMD EPYC), summing to 1.9 min.", "Our DFT code, r²SCAN single point, 8 runs (117 atoms, 1 k-point): from 78 s (charged cell) to 8.7 min (spin-polarised, charged cell) on 4 vCPUs (Intel Xeon), summing to 33 min.", "Its runs, timed or not, include those on the perfect crystal, and any on an element, but not those behind its hull of competing phases."]}}